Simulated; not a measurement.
{"formula": "Ca3Pd2In3", "space_group": "P-62m", "property": "Bader charges", "method": {"name": "r²SCAN, with Bader's analysis of the density", "program": "our DFT code", "known_error": "In our tests on over 100 crystals, our DFT code's and VASP's mean charges of an element differed by 0.01 e in the median, and by about 0.3 e at most, in perchlorates, where our DFT code's match a calculation with all the electrons."}, "notes": ["A Bader charge is not an oxidation state: in a salt it's usually smaller, and in an alloy it also counts how the atoms share the space.", "Our own script averages the atoms' charges, and gives any maximum of the density on a bond between two like atoms of a non-metal or metalloid to those atoms.", "Electrons between the atoms, as in an electride, count as an atom's unless the density has a maximum there."], "structure": {"cell": {"a": 7.512, "c": 3.999}, "sites": [["Ca", "3f", 0.4081, 0, 0], ["Pd", "2d", "1/3", "2/3", 0.5], ["In", "3g", 0.7558, 0, 0.5]], "relaxed_in": "r²SCAN", "starting_structure": "a calculated one from the Alexandria database"}, "values": {"mean_charges_e": {"Ca": 1.35, "Pd": -1.27, "In": -0.51}, "mean_basin_volumes_Å3": {"Ca": 14.2, "Pd": 28.5, "In": 32.0}}, "ground_state": {"method": "r²SCAN", "program": "our DFT code", "energy_above_hull_meV_per_atom": 83, "magnetic_order": "none"}, "run_times": {"this_property": ["Our DFT code, r²SCAN single point with Bader charges (8 atoms, 588 k-points): 31 s on 4 vCPUs (Intel Xeon)."]}}